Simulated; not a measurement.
{"formula": "Eu2FeH6", "space_group": "Fm-3m", "property": "magnetocrystalline anisotropy and orbital moments", "method": {"name": "r²SCAN with spin–orbit coupling, by second variation with a local stand-in for r²SCAN's exchange–correlation kernel in the spins' response", "program": "dft", "known_error": "On insulators of Gd and Eu in our tests, the results that passed our checks missed the measured anisotropy by up to 0.4 meV for each such atom."}, "notes": ["The finest k-mesh has 216 points, with 64 empty bands and a smearing of 0.05 eV.", "No self-consistent runs were made, and second variation alone can be far off for an f shell.", "By its cubic symmetry the crystal has no anisotropy of second order.", "The remaining notes are on the crystal's structure and ground state.", "r²SCAN can make the volume of a compound of divalent Eu 5% too small.", "r²SCAN puts europium's filled 4f states too high, so the real gap may be much wider than r²SCAN's.", "r²SCAN can choose the wrong magnetic order, or give one to a crystal that really has none."], "structure": {"cell": {"a": 7.264}, "sites": [["Eu", "8c", 0.25, 0.25, 0.25], ["Fe", "4a", 0, 0, 0], ["H", "24e", 0.2225, 0, 0]], "relaxed_in": "r²SCAN", "starting_structure": "a calculated one from the Materials Project"}, "values": {"anisotropy_constant_MJ_per_m3": null}, "ground_state": {"method": "r²SCAN", "program": "dft", "energy_above_hull_meV_per_atom": 0, "magnetic_order": "ferromagnetic"}, "notes_on_the_results": {"notes": ["None of the figures below is given as a value, since in r²SCAN Eu's f shell has an orbital moment of 0.21 μB against its spin, so it isn't just half filled, and semilocal functionals misjudge f levels that lie so near the Fermi level.", "Spin–orbit coupling is added to the collinear state by second variation. In r²SCAN the spin moments within atomic spheres are Eu 6.72 μB. The net spin moment gives μ₀M = 1.70 T. Without spin–orbit coupling, and on a rough k-mesh, the gap is about 0.1 eV.", "Orbital moments within atomic spheres, in second variation, with the spins along a, and positive where parallel to the atom's spin: Eu −0.207 μB."]}, "run_times": {"this_property": ["r²SCAN single point with force-theorem magnetic anisotropy (9 atoms, 6×6×6 k-mesh, spin-polarised): 17 s on 4 vCPUs (AMD EPYC)."]}}